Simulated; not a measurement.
{"formula": "Cs2HfAt6", "space_group": "Fm-3m", "property": "refractive index and optical absorption", "method": {"name": "r²SCAN+rVV10 by independent particles, moved to HSE06's gap, without excitons, local fields, phonons or spin–orbit coupling", "program": "dft", "known_error": "In our tests on 54 crystals with direct gaps over 1.2 eV, it missed the refractive index measured below the gap by 3% on average, while Abbe numbers were about a quarter too high, and absorption near the edge was often only half the measured."}, "notes": ["If p, d or f levels of At form a band edge, spin–orbit coupling mixes them, which can brighten a weak or forbidden transition, though not one that parity forbids.", "The onsets share the error of HSE06's gap. We have no test against measurement on compounds of Po or At, and in our tests on 56 of Tl, Pb or Bi, HSE06 without spin–orbit coupling missed the measured gap by 0.5 eV on average, and was usually too wide.", "The remaining notes are on the crystal's structure and ground state.", "Nearly all the compounds of At from which the hull is built are copies of like elements' compounds, so a missing competing phase is likelier than usual.", "Spin–orbit coupling, left out unless a result names it, is strong in At. In our r²SCAN tests it raised four astatides' formation energies by 0.2 eV per At atom, lowered KAtF₄'s by as much, and narrowed the astatides' gaps by up to 0.9 eV.", "The gap in r²SCAN+rVV10 is typically 20 to 30% too narrow, by our tests.", "With spin–orbit coupling a gap in r²SCAN+rVV10 is usually too narrow, so it needn't be nearer the real one than the gap without."], "caution": "Some of these results are doubtful; see the notes after them.", "structure": {"cell": {"a": 11.868}, "sites": [["Cs", "8c", 0.25, 0.25, 0.25], ["Hf", "4a", 0, 0, 0], ["At", "24e", 0.2479, 0, 0]], "relaxed_in": "r²SCAN+rVV10", "starting_structure": "a guess, made by putting other elements into another crystal's structure, with its cell estimated from like compounds, by learned potentials and a fit to DFT's volumes"}, "values": {"refractive_index_at_long_wavelengths": 2.24, "electronic_permittivity": 5.02, "refractive_index_at_589_nm": 2.46, "abbe_number": null, "onset_of_direct_absorption_at_1_per_μm_eV": 2.7, "onset_above_band_gap_eV": 0.14, "onset_of_direct_absorption_at_10_per_μm_eV": 2.91, "direct_absorption_at_589_nm_per_μm": 0, "efficiency_of_an_ideal_solar_cell_0.5_μm_thick_by_direct_absorption_percent": 8.8}, "ground_state": {"method": "r²SCAN+rVV10", "program": "dft", "energy_above_hull_meV_per_atom": 0, "magnetic_order": "none"}, "notes_on_the_results": {"notes": ["Every transition is moved up by 0.54 eV, which makes the least direct gap 2.57 eV, as in HSE06. That is also its band gap, to within 0.02 eV.", "The transition across r²SCAN+rVV10's least direct gap, at Γ, is forbidden or nearly so: its Kane energy 2|p|²/m is under 0.01 eV. The first transition at that point whose mean Kane energy is 1 eV or more lies 0.25 eV higher.", "Up to 10 eV, the mean ε₂, smoothed by 0.1 eV, has peaks of 8.0 at 3.1 eV, 7.5 at 6.6 eV and 4.0 at 9.6 eV.", "The index rises by 0.2939 from 656 to 486 nm, for an Abbe number of 5.0, which doesn't count, since the crystal absorbs at or near those wavelengths.", "Sunlight (AM1.5G) offers 5.6 mA/cm² above the band gap of 2.55 eV, of which a film 500 nm thick on a mirror, with no reflection at its front, absorbs 4.3. With only the radiative loss of a perfect absorber with that gap, a film's efficiency would be 8.8%.", "Spin–orbit coupling, which is left out, narrows the least direct gap by 0.73 eV, and may move the onsets by as much. The absorption at 589 nm could then be much stronger. A solar cell's efficiency could be far from this one."]}, "run_times": {"this_property": ["HSE06 single point with band energies (9 atoms, 3×3×3 k-mesh, bands at 3 k-points): 38 s on 16 vCPUs (Intel Xeon).", "r²SCAN+rVV10 single point with independent-particle optics, 2 runs (9 atoms, 4×4×4 k-mesh): 31 s (1 k-point for the optics, 27 empty bands) and 4.0 min (74 empty bands, k·p interpolation between the k-points) on 4 vCPUs (Intel Xeon).", "Together these used 28 vCPU-minutes."]}}